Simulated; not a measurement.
{"formula": "Lu4O4Se3", "space_group": "Amm2", "property": "effective masses", "method": {"name": "r²SCAN without spin–orbit coupling or phonons, as the bare bands' conductivity masses, averaged over each edge's carriers at 300 K", "program": "The DFT code and BoltzTraP2 26.3.1", "known_error": "In our tests against HSE06 with spin–orbit coupling, r²SCAN's mean masses were 8% off for the electrons of 12 semiconductors and 13% off for the holes of nine, which were mostly too light."}, "notes": ["A carrier's mass is the harmonic mean over directions.", "The distance to the next band is the least at one k-point, among the states within 0.1 eV of the edge.", "r²SCAN puts lutetium's filled 4f level too high, so it may form the valence top here or mix into it, where a real crystal's doesn't.", "Coordinates of k are in the reciprocal axes of the conventional cell.", "The remaining notes are on the crystal's structure and ground state.", "The gap in r²SCAN is typically 20 to 30% too narrow, by our tests."], "structure": {"cell": {"a": 8.221, "b": 3.746, "c": 12.145}, "sites": [["Lu", "2a", 0, 0, 0], ["Lu", "2b", 0.5, 0, 0.0145], ["Lu", "4c", 0.2387, 0, 0.6742], ["O", "2a", 0, 0, 0.5879], ["O", "2b", 0.5, 0, 0.6118], ["O", "4c", 0.2454, 0, 0.0788], ["Se", "2a", 0, 0, 0.3121], ["Se", "4c", 0.3513, 0, 0.3478]], "relaxed_in": "r²SCAN", "starting_structure": "a calculated one from the Alexandria database"}, "values": {"electron_mass_mₑ": 0.2, "electron_masses_by_direction_mₑ": {"along a": 0.07, "along b": 1.7, "along c": 6.3}, "electron_density_of_states_mass_mₑ": 0.75, "effective_density_of_conduction_states_at_300_K_per_cm3": 1.6e+19, "conduction_bottom_at": "zone-boundary point k = (0.5, 0, 0)", "distance_to_the_next_conduction_band_eV": 1.5, "hole_mass_mₑ": 0.59, "hole_masses_by_direction_mₑ": {"along b": 0.29, "along a": 0.78, "along c": 2.6}, "hole_density_of_states_mass_mₑ": 0.82, "effective_density_of_valence_states_at_300_K_per_cm3": 1.9e+19, "valence_top_at": "zone-boundary point k = (0.5, 0, 0)", "distance_to_the_next_valence_band_eV": 0.37}, "ground_state": {"method": "r²SCAN", "program": "dft", "energy_above_hull_meV_per_atom": 27, "magnetic_order": "none"}, "run_times": {"this_property": ["r²SCAN single point with band energies (11 atoms, 48 k-points, bands at 66 k-points): 30 s on 4 vCPUs (Intel Xeon).", "r²SCAN single point with band energies, 5 runs (11 atoms, 48 k-points): from 14 s (bands at 252 k-points) to 1.8 min (bands at 320 k-points) on 16 vCPUs, summing to 3.1 min.", "BoltzTraP2, band interpolation and Boltzmann transport (11 atoms, 3 bands, 727 irreducible k-points): 23 s on 4 vCPUs (AMD EPYC).", "Together these used 53 vCPU-minutes."]}}